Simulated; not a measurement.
{"formula": "Na2LuMoO4(PO4)", "space_group": "Ibca", "property": "lattice thermal conductivity", "of": {"temperature_K": 600}, "method": {"name": "the phonons' Boltzmann equation by relaxation times, with three-phonon and isotope scattering, and wave-like tunnelling between branches, on forces from r²SCAN", "program": "The DFT code and phono3py 4.13, with our own scripts for the force constants", "known_error": "In our tests near 300 K, some in PBEsol, crystals that were too anharmonic for this method or had imaginary modes came out at 0.3 to 4 times the measured value."}, "notes": ["The crystal is taken as perfectly ordered, and any mixing of its elements on one kind of site, as in a solid solution, would usually lower the conductivity, and greatly if their masses differ widely.", "An element's sites are numbered in the order in which the structure lists them.", "Wavevectors q are in the reciprocal axes of the conventional cell.", "The remaining notes are on the crystal's structure and ground state.", "In a wide-gap oxide of Ti, V, Nb, Ta, Mo or W, the gap in r²SCAN is typically 0 to 15% below the measured edge of absorption, by our tests."], "caution": "Some of these results are doubtful; see the notes after them.", "values": {"conductivity_W_per_m_K": null}, "structure": {"cell": {"a": 6.772, "b": 11.962, "c": 17.936}, "sites": [["Na", "16f", 0.0077, 0.0588, 0.1536], ["Lu", "8d", 0.25, 0.3207, 0], ["Mo", "8e", 0, 0.25, 0.3239], ["P", "8d", 0.25, 0.0676, 0], ["O", "16f", 0.0387, 0.1296, 0.7701], ["O", "16f", 0.0728, 0.1482, 0.0069], ["O", "16f", 0.214, 0.2278, 0.3802], ["O", "16f", 0.2402, 0.009, 0.5684]], "relaxed_in": "r²SCAN", "starting_structure": "a calculated one from the Materials Project"}, "ground_state": {"method": "r²SCAN", "program": "dft", "energy_above_hull_meV_per_atom": 19, "magnetic_order": "none"}, "notes_on_the_results": {"notes": ["The conductivity isn't settled, since the fitted force constants give imaginary phonons, among them one of 9i cm⁻¹ at the zone-boundary point q = (0, 0, 1) (in the Brillouin zone of Ibca), with 43% of its kinetic energy on Mo, 37% on O (24% on O1) and 11% on Lu, which may be the fit's error or a real instability.", "With the imaginary modes simply left out, phono3py gives 0.92 W/(m K) at 600 K, as a mean over directions, with principal values from 0.85 to 1.0. That is by relaxation times and tunnelling, and without four-phonon scattering. It may be far off, and counts as no value. In our test in DFT, five real crystals with modes of up to 110i cm⁻¹ came out at 0.3 to 1.9 times their measured conductivities.", "In its harmonic spectrum, by frozen waves, a mode at Γ or on the zone's boundary is too soft, beside the calculation's noise, to be sure of its frequency or that it's real."]}, "run_times": {"this_property": ["Drawing of randomly displaced supercells: 4 s on 4 vCPUs (AMD EPYC).", "r²SCAN single point, 40 runs: from 14 s (156 atoms, 1 k-point) to 3.4 min (260 atoms, 4 k-points) on 16 vCPUs, summing to 42 min.", "r²SCAN DFPT permittivity and Born charges with their ground state (52 atoms, 16 k-points, further k-points of its own for the field's response): 52 s on 16 vCPUs (Intel Xeon).", "phono3py, harmonic phonons, after a fit of force constants to given forces (52 atoms, 90 q-points): 4.1 min on 16 vCPUs (AMD EPYC).", "phono3py, phonon Boltzmann transport by relaxation times with three-phonon scattering, after a fit of force constants to given forces (52 atoms, 90 q-points): 8.9 min on 16 vCPUs (AMD EPYC).", "Together these used 15 vCPU-hours."]}}